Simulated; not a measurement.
{"formula": "Rb3Li2NpCl9", "space_group": "P-3m1", "property": "refractive index and optical absorption", "method": {"name": "r²SCAN+rVV10 by independent particles, moved to HSE06's gap, without excitons, local fields, phonons or spin–orbit coupling", "program": "dft", "known_error": "We have no test on magnets, and in our tests on 54 other crystals with direct gaps over 1.2 eV, it missed the refractive index measured below the gap by 3% on average."}, "notes": ["In a magnet one shift for all transitions is crude, and those within an ion's own shell, which colour many such crystals, are missing. With Np, spin–orbit coupling could lower the edge by anything from almost nothing to about 1.2 eV, and no value from this spectrum is corrected for that. If p, d or f levels of Np form a band edge, spin–orbit coupling mixes them, which can brighten a weak or forbidden transition, though not one that parity forbids, and can shrink the spread between polarisations. r²SCAN+rVV10 misplaces the f levels of Np, so the transitions from or to them are unreliable.", "Spin–orbit coupling, which is left out, splits a partly filled f shell, and may change the gap and this spectrum markedly.", "The onsets share the error of HSE06's gap. We have no test on such magnets, and in our tests on four magnetic dioxides of actinides HSE06 missed the measured gap by 0.3 eV on average.", "The remaining notes are on the crystal's structure and ground state.", "A partly filled 5f shell has several states in r²SCAN, and a calculation can end in one that is up to 0.1 eV per atom above the lowest, with another gap and another ranking of the magnetic orders.", "The ground state's moments on neptunium are the spins alone, without the orbital moments that spin–orbit coupling brings. The real moments on neptunium, and their order, may be quite different, or they may vanish.", "r²SCAN puts the filled 5f levels of neptunium too high and the empty ones too low, so the real gap may be much wider than r²SCAN's, as it was by 1.5 to 2 eV in our tests of three dioxides.", "With spin–orbit coupling a gap in r²SCAN+rVV10 is usually too narrow, so it needn't be nearer the real one than the gap without.", "r²SCAN+rVV10 can choose the wrong magnetic order, or give one to a crystal that really has none."], "caution": "Some of these results are doubtful; see the notes after them.", "structure": {"cell": {"a": 7.203, "c": 9.03}, "sites": [["Rb", "1a", 0, 0, 0], ["Rb", "2d", "1/3", "2/3", 0.2897], ["Li", "2d", "1/3", "2/3", 0.8845], ["Np", "1b", 0, 0, 0.5], ["Cl", "3e", 0.5, 0, 0], ["Cl", "6i", 0.1695, 0.8305, 0.6662]], "relaxed_in": "r²SCAN+rVV10", "starting_structure": "a calculated one from the Alexandria database"}, "values": {"refractive_index_at_long_wavelengths": 1.71, "electronic_permittivity": 2.91, "refractive_index_at_589_nm": 1.74, "refractive_index_at_589_nm_by_polarisation": {"across c": 1.73, "along c": 1.75}, "birefringence_at_long_wavelengths": 0.01, "birefringence_at_589_nm": 0.013, "abbe_number": 30, "onset_of_direct_absorption_at_1_per_μm_eV": 3.27, "onset_above_band_gap_eV": 0.23, "onset_of_direct_absorption_at_10_per_μm_eV": 5.5, "direct_absorption_at_589_nm_per_μm": 0, "efficiency_of_an_ideal_solar_cell_0.5_μm_thick_by_direct_absorption_percent": 1.2}, "ground_state": {"method": "r²SCAN+rVV10", "program": "dft", "energy_above_hull_meV_per_atom": 19, "magnetic_order": "ferromagnetic", "kind_of_order_is_decided_in_this_method": false}, "notes_on_the_results": {"notes": ["Every transition is moved up by 1.31 eV, which makes the least direct gap 3.08 eV, as in HSE06. The band gap in HSE06 is 3.04 eV, and without phonons nothing is absorbed between the two.", "The transition across r²SCAN+rVV10's least direct gap, at M, is forbidden or nearly so: its Kane energy 2|p|²/m is under 0.01 eV. No transition at that point up to 3.0 eV higher has a mean Kane energy of 1 eV.", "Some polarisation reaches 1 per μm at 3.23 eV, but from 3.36 to 3.89 eV none does, and only at 3.92 eV do they all. By axis, it is first reached at 3.23 eV across c and 3.90 eV along c. In between, the strongest absorption falls back to 0.29 per μm, at 3.59 eV.", "Up to 10 eV, the mean ε₂, smoothed by 0.1 eV, has peaks of 0.46 at 4.1 eV, 2.0 at 6.2 eV and 2.0 at 8.4 eV.", "Sunlight (AM1.5G) offers 1.6 mA/cm² above the band gap of 3.04 eV, of which a film 500 nm thick on a mirror, with no reflection at its front, absorbs 0.5. With only the radiative loss of a perfect absorber with that gap, a film's efficiency would be 1.2%.", "A weaker band lies below the main absorption, and the onset at 1 per μm may be either's.", "The remaining notes are on the crystal's structure and ground state.", "The magnetic order is undecided, since the lowest states are too close to rank with confidence. The spins lie 7.2 Å or more apart and hardly couple, so they would be paramagnetic at all but the lowest temperatures.", "The gap depends on the order: in r²SCAN+rVV10 and on the same k-points, another state, with opposed spins and no net moment, has a gap that is 0.10 eV wider."]}, "run_times": {"this_property": ["HSE06 single point with band energies, 2 runs (15 atoms, 18 k-points, bands at 3 k-points, spin-polarised): 1.9 to 2.6 min each on 16 vCPUs.", "PBEsol+U single point, 7 runs (15 atoms, 9 k-points, spin-polarised): 11 s to 1.8 min each on 4 vCPUs (Intel Xeon), summing to 7.3 min.", "PBEsol+U search for the lowest filling of the orbitals (15 atoms, 9 k-points, spin-polarised, light settings): 3.3 min on 4 vCPUs (Intel Xeon).", "r²SCAN+rVV10 single point with independent-particle optics, 2 runs (15 atoms, 144 k-points, spin-polarised): 55 s (1 k-point for the optics, 40 empty bands) and 2.8 min (85 empty bands, k·p interpolation between the k-points) on 16 vCPUs.", "Together these used 2.9 vCPU-hours."]}}